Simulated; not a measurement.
{"property": "hyperfine couplings of a paramagnetic defect, as ESR and ENDOR would see them", "host": "4H-SiC", "formula": "SiC", "defect": "O on a site of C next to Si on a site of C", "symbol": "O_C–Si_C", "charge": 1, "spin_S": "1/2", "lies_on": "the hexagonal site of C and the quasi-cubic site of C", "method": "Every coupling is calculated by DFT, and not measured, in the plane-wave PAW program VASP 6.6.1 (a patched build), with the tensors as in Szász, Hornos, Marsman and Gali (Phys. Rev. B 88, 075202). Each is under its method's name: the screened hybrid HSE06; DD-PBE0, an unscreened hybrid with a share of 1/ε∞ = 0.151 of exact exchange (with ε∞ from r²SCAN in our DFT code); the meta-GGA r²SCAN; or the GGA PBEsol. With less exact exchange a trapped carrier tends to spread further. The cell has 160 sites, on r²SCAN's lattice from our DFT code, with the Γ point alone, a cutoff of 400 eV and the PAW files C, O and Si_GW. The starting structure and the spin came from an earlier search over sites, shapes and spins, in r²SCAN and HSE06 in our DFT code. HSE06 relaxed it at that spin, aiming at forces under 0.05 eV/Å. Each method was then made self-consistent at that one structure and spin, from HSE06's orbitals. To show the one k-point's error, which is probably smaller in the hybrids, PBEsol was also run on a 2×2×2 Monkhorst–Pack mesh. The contact term includes VASP's perturbative term for the core's polarisation at C and O, which VASP finds with a GGA's potential in every method. It leaves out the frozen core's polarisation at Si. The calculation is scalar-relativistic, with no spin–orbit coupling, and so has no g shift and no orbital term. It has no vibrations either. Nuclear spins, moments and abundances are from EasySpin's table, after Stone (IAEA INDC(NDS)-0658 and 0650).", "lab_check": "For nuclei other than transition-metal guests' own, the method passed its check against 73 measured couplings of 45 centres: HSE06's median error in a coupling's size was 7%, with 65 within 30%. DD-PBE0's was 7%, r²SCAN's 10% and PBEsol's 19%. HSE06's median error in 16 measured quadrupole couplings' sizes was 8%, and 58 of 71 centres had the point group of their source's model. Signs weren't checked, and many of the measured values were read from abstracts or from others' tables. Another 8 measured centres have no finished calculation.", "known_error": "In tests in HSE06 on a few centres, the largest coupling of the atom with the most spin changed by up to 7% in a cell twice as large (5 centres, in SiC, AlN, Si₃N₄ and HfO₂), by up to 3% with a higher cutoff and finer grids (9 centres), and by under 1% when relaxed further (10). In the first two of those tests, weaker couplings changed by up to 11% and 6%. All of those were at the Γ point. For five more centres in smaller cells of InGaZnO₄, In₂O₃ and ZnO, three of them at a mean-value point, the higher cutoff and finer grids changed none by over 4%. In narrower gaps the spin reaches further, and the errors are larger: for Se⁺ in Si, in PBEsol, 512 sites on a mesh changed the nearest Si's coupling by about 20%, and a weaker one by over a factor of two. Each PAW file was tested on a few small radicals or free ions, against all-electron X2C in PySCF in the same functional, with the coupling's operator by our own code. Each isotope below has VASP's error in a for the worst test with s-like spin, and for the worst with pure p or d spin, whose a comes from polarisation alone, where there was such a test. Those errors are percentages of the all-electron HSE06 value, and a positive one lies on the side away from zero. With p or d spin, much of r²SCAN's and PBEsol's difference from HSE06 in a is this error in the core's treatment, so b and the atoms' spins compare the functionals more fairly. The field gradients weren't tested in that way. Quadrupole couplings of B, Zn, Ga, Ge and In may be somewhat off. Searching 61 defects again, with three times the random moves, found a lower state at 7 of their 183 stable charges (4%).", "definitions": "Couplings are for H = S·A·I, with the state's whole spin S, and include the sign of the isotope's magnetic moment. The isotropic part a is the contact term. The axial part b is half of the dipolar principal value of largest size, so an axial tensor has a + 2b along its axis and a − b across it. At g = 2, 28.0 MHz splits a line by 1 mT. Vzz is the electric field gradient's principal value of largest size, and η is |Vxx − Vyy|/|Vzz|. In the methods other than HSE06, b and Vzz are from the principal values whose axes lie nearest to HSE06's. An atom's spin is the net spin, in electrons, of all the space that is nearer to it than to any other atom, so a vacancy's is shared among its neighbours. The parts by angular momentum are those within its PAW sphere, which misses much of a diffuse orbital and can take in some of a neighbour's. Places are in Å from the defect's middle. They and the axes are in the Cartesian frame of the primitive cell below. A small v is a vacancy.", "notes": ["In the search this charge was never the lowest, at any Fermi level in the gap, so it would be seen only out of equilibrium, as after light or irradiation."], "structure_in_HSE06": {"in_words": "One O lies 0.57 Å from a 4-fold site of C, with 3 Si at 1.78 to 1.81 Å. One Si lies on a 4-fold site of C, with 4 Si at 2.15 to 2.20 Å. Those two atoms are 3.28 Å apart.", "atoms_as_element_x_y_z_spin": ["O 1.00 0.58 1.17 0.10", "Si -1.00 -0.58 -1.17 0.01", "Si 0.80 0.46 -0.60 0.02", "Si 2.18 -0.58 1.90 0.02", "Si 0.58 2.18 1.90 0.02", "Si -2.80 0.42 -0.54 0.00", "Si -1.04 -2.63 -0.54 0.00", "Si -1.01 -0.58 -3.37 0.01", "Si -1.25 -0.72 1.94 0.48"]}, "spin_on_all_atoms_by_element": {"HSE06": {"C": 0.19, "O": 0.1, "Si": 0.7}, "DD-PBE0": {"C": 0.2, "O": 0.1, "Si": 0.7}, "r²SCAN": {"C": 0.19, "O": 0.1, "Si": 0.71}, "PBEsol": {"C": 0.22, "O": 0.1, "Si": 0.68}, "PBEsol on the mesh": {"C": 0.23, "O": 0.1, "Si": 0.68}}, "isotopes": {"¹⁷O": {"I": "5/2", "γ/2π_MHz/T": -5.774, "Q_barn": -0.0256, "natural_abundance_percent": 0.038, "tests_on_radicals": {"with s-like spin": {"all_electron_a_in_HSE06_MHz": -275, "VASP's_error_percent": {"HSE06": 3, "r²SCAN": 15, "PBEsol": 6}}, "with pure p spin": {"all_electron_a_in_HSE06_MHz": -58.8, "VASP's_error_percent": {"HSE06": 5, "r²SCAN": 69, "PBEsol": 19}}, "VASP's_error_in_b_in_HSE06_percent": 2}}, "²⁹Si": {"I": "1/2", "γ/2π_MHz/T": -8.465, "natural_abundance_percent": 4.6832, "tests_on_radicals": {"with s-like spin": {"all_electron_a_in_HSE06_MHz": -416, "VASP's_error_percent": {"HSE06": 1, "r²SCAN": -5, "PBEsol": 2}}, "with pure p spin": {"all_electron_a_in_HSE06_MHz": -145, "VASP's_error_percent": {"HSE06": 3, "r²SCAN": -15, "PBEsol": 8}}, "VASP's_error_in_b_in_HSE06_percent": -1}}, "¹³C": {"I": "1/2", "γ/2π_MHz/T": 10.708, "natural_abundance_percent": 1.07, "tests_on_radicals": {"with s-like spin": {"all_electron_a_in_HSE06_MHz": 288, "VASP's_error_percent": {"HSE06": 1, "r²SCAN": 9, "PBEsol": 5}}, "with pure p spin": {"all_electron_a_in_HSE06_MHz": 83.2, "VASP's_error_percent": {"HSE06": 5, "r²SCAN": 40, "PBEsol": 19}}, "VASP's_error_in_b_in_HSE06_percent": 3}}}, "about_the_shells": "No symmetry was imposed on the runs. The approximate point group has those of the crystal's operations that keep the nearby atoms within 0.07 Å (0.2 Å in a flexible network, if its bonds match), and the main spins and their couplings within 15%, in HSE06 or on a mesh if one was run. Spins and tensors are averaged over it, since the supercell and its k-point often have less symmetry than the defect. Where they split like nuclei by more than that, the group found is too low. A shell is the nuclei of one element that lie about as far from the defect's middle and whose principal values match within about 5% of the largest, by symmetry or by chance. Its values are their mean, and its place, neighbours and axis are those of one of them. Only the defect's own atoms, those with the most spin and the most strongly coupled are given, and none that lies nearly as close to the defect's image in the next cell. The values are for one frozen structure, whose spin can be gathered on fewer atoms than ESR finds. A real centre that hops or tunnels between like distortions shows their average, and one on another of the host's sites may differ.", "approximate_point_group": "Cs", "shells": [{"nucleus": "¹⁷O", "count": 1, "role": "the defect's own", "place_Å": "1.00 0.58 1.17", "from_the_nearest_atom_with_the_most_spin_Å": 2.7, "neighbours": "3 Si at 1.78 to 1.81 Å", "spin_on_each_atom": {"HSE06": 0.103, "DD-PBE0": 0.101, "r²SCAN": 0.102, "PBEsol": 0.096, "PBEsol on the mesh": 0.095}, "spin_in_its_sphere_in_HSE06": {"s": 0.014, "p": 0.039}, "isotropic_a_MHz": {"HSE06": -139, "DD-PBE0": -140, "r²SCAN": -141, "PBEsol": -143, "PBEsol on the mesh": -137}, "core's_part_of_a_in_HSE06_MHz": 4.57, "axial_b_MHz": {"HSE06": -8.62, "DD-PBE0": -8.39, "r²SCAN": -9.01, "PBEsol": -7.64, "PBEsol on the mesh": -7.37}, "principal_values_in_HSE06_MHz": [-156, -130, -130], "axis_of_b_in_HSE06": "0.83 0.48 -0.28", "quadrupole_coupling_eQVzz/h_MHz": {"HSE06": 6.57, "DD-PBE0": 6.41, "r²SCAN": 6.45, "PBEsol": 5.94, "PBEsol on the mesh": 6.01}, "η_in_HSE06": 0.06}, {"nucleus": "²⁹Si", "count": 1, "role": "the defect's own", "place_Å": "-1.00 -0.58 -1.17", "from_the_nearest_atom_with_the_most_spin_Å": 3.12, "neighbours": "4 Si at 2.15 to 2.20 Å", "spin_on_each_atom": {"HSE06": 0.011, "DD-PBE0": 0.011, "r²SCAN": 0.009, "PBEsol": 0.011, "PBEsol on the mesh": 0.013}, "spin_in_its_sphere_in_HSE06": {"d": 0.002}, "isotropic_a_MHz": {"HSE06": 3.84, "DD-PBE0": 3.66, "r²SCAN": 2.79, "PBEsol": 2.95, "PBEsol on the mesh": 3.41}, "axial_b_MHz": {"HSE06": -0.51, "DD-PBE0": -0.55, "r²SCAN": -0.58, "PBEsol": -0.66, "PBEsol on the mesh": -0.67}, "principal_values_in_HSE06_MHz": [4.58, 4.13, 2.81], "axis_of_b_in_HSE06": "0.55 0.32 0.77"}, {"nucleus": "²⁹Si", "count": 1, "role": "the one with the most spin in HSE06", "place_Å": "-1.25 -0.72 1.94", "neighbours": "3 C at 1.87 Å", "spin_on_each_atom": {"HSE06": 0.477, "DD-PBE0": 0.459, "r²SCAN": 0.485, "PBEsol": 0.4, "PBEsol on the mesh": 0.41}, "spin_in_its_sphere_in_HSE06": {"s": 0.045, "p": 0.194, "d": 0.001}, "isotropic_a_MHz": {"HSE06": -390, "DD-PBE0": -360, "r²SCAN": -445, "PBEsol": -297, "PBEsol on the mesh": -329}, "axial_b_MHz": {"HSE06": -64.5, "DD-PBE0": -62.4, "r²SCAN": -64.9, "PBEsol": -55.1, "PBEsol on the mesh": -56.0}, "principal_values_in_HSE06_MHz": [-519, -325, -325], "axis_of_b_in_HSE06": "0.81 0.47 -0.36"}, {"nucleus": "²⁹Si", "count": 2, "place_Å": "-4.17 -0.60 1.93", "from_the_nearest_atom_with_the_most_spin_Å": 2.93, "neighbours": "4 C at 1.85 to 1.88 Å", "spin_on_each_atom": {"HSE06": 0.022, "DD-PBE0": 0.022, "r²SCAN": 0.02, "PBEsol": 0.022, "PBEsol on the mesh": 0.022}, "spin_in_its_sphere_in_HSE06": {"s": 0.004, "p": 0.004, "d": 0.005}, "isotropic_a_MHz": {"HSE06": -32.8, "DD-PBE0": -32.7, "r²SCAN": -34.0, "PBEsol": -32.3, "PBEsol on the mesh": -28.6}, "axial_b_MHz": {"HSE06": -1.93, "DD-PBE0": -1.84, "r²SCAN": -2.01, "PBEsol": -1.56, "PBEsol on the mesh": -1.64}, "principal_values_in_HSE06_MHz": [-36.6, -31.3, -30.4], "axis_of_b_in_HSE06": "0.50 0.71 -0.49"}, {"nucleus": "²⁹Si", "count": 1, "place_Å": "-2.60 -1.50 4.43", "from_the_nearest_atom_with_the_most_spin_Å": 2.94, "neighbours": "4 C at 1.88 to 1.89 Å", "spin_on_each_atom": {"HSE06": 0.026, "DD-PBE0": 0.027, "r²SCAN": 0.025, "PBEsol": 0.028, "PBEsol on the mesh": 0.026}, "spin_in_its_sphere_in_HSE06": {"s": 0.003, "p": 0.005, "d": 0.006}, "isotropic_a_MHz": {"HSE06": -27.9, "DD-PBE0": -26.7, "r²SCAN": -28.9, "PBEsol": -23.1, "PBEsol on the mesh": -23.3}, "axial_b_MHz": {"HSE06": -2.31, "DD-PBE0": -2.25, "r²SCAN": -2.45, "PBEsol": -2.03, "PBEsol on the mesh": -1.81}, "principal_values_in_HSE06_MHz": [-32.5, -26.2, -25.1], "axis_of_b_in_HSE06": "0.86 0.50 0.13"}, {"nucleus": "¹³C", "count": 1, "place_Å": "-2.58 -1.49 6.32", "from_the_nearest_atom_with_the_most_spin_Å": 4.64, "neighbours": "4 Si at 1.88 to 1.89 Å", "spin_on_each_atom": {"HSE06": 0.015, "DD-PBE0": 0.016, "r²SCAN": 0.016, "PBEsol": 0.017, "PBEsol on the mesh": 0.017}, "spin_in_its_sphere_in_HSE06": {"s": 0.002, "p": 0.007}, "isotropic_a_MHz": {"HSE06": 16.1, "DD-PBE0": 16.2, "r²SCAN": 17.1, "PBEsol": 16.4, "PBEsol on the mesh": 16.2}, "core's_part_of_a_in_HSE06_MHz": -1.11, "axial_b_MHz": {"HSE06": 1.39, "DD-PBE0": 1.42, "r²SCAN": 1.45, "PBEsol": 1.48, "PBEsol on the mesh": 1.54}, "principal_values_in_HSE06_MHz": [18.9, 14.8, 14.6], "axis_of_b_in_HSE06": "-0.26 -0.15 0.95"}, {"nucleus": "²⁹Si", "count": 2, "place_Å": "0.51 -3.27 1.92", "from_the_nearest_atom_with_the_most_spin_Å": 3.1, "neighbours": "4 C at 1.86 to 1.90 Å", "spin_on_each_atom": {"HSE06": 0.008, "DD-PBE0": 0.008, "r²SCAN": 0.008, "PBEsol": 0.01, "PBEsol on the mesh": 0.009}, "spin_in_its_sphere_in_HSE06": {"s": 0.002, "p": 0.002}, "isotropic_a_MHz": {"HSE06": -15.8, "DD-PBE0": -16.5, "r²SCAN": -17.2, "PBEsol": -18.8, "PBEsol on the mesh": -21.0}, "axial_b_MHz": {"HSE06": -0.93, "DD-PBE0": -0.96, "r²SCAN": -1.0, "PBEsol": -1.02, "PBEsol on the mesh": -1.0}, "principal_values_in_HSE06_MHz": [-17.6, -15.2, -14.5], "axis_of_b_in_HSE06": "0.21 -0.61 0.76"}, {"nucleus": "¹³C", "count": 1, "place_Å": "-1.06 -0.61 3.80", "from_the_nearest_atom_with_the_most_spin_Å": 1.87, "neighbours": "4 Si at 1.87 to 1.88 Å", "spin_on_each_atom": {"HSE06": 0.042, "DD-PBE0": 0.042, "r²SCAN": 0.039, "PBEsol": 0.043, "PBEsol on the mesh": 0.043}, "spin_in_its_sphere_in_HSE06": {"s": 0.002, "p": 0.011}, "isotropic_a_MHz": {"HSE06": 9.58, "DD-PBE0": 8.53, "r²SCAN": 13.0, "PBEsol": 6.21, "PBEsol on the mesh": 5.3}, "core's_part_of_a_in_HSE06_MHz": -2.38, "axial_b_MHz": {"HSE06": 3.66, "DD-PBE0": 3.66, "r²SCAN": 3.72, "PBEsol": 3.54, "PBEsol on the mesh": 3.64}, "principal_values_in_HSE06_MHz": [16.9, 6.02, 5.82], "axis_of_b_in_HSE06": "-0.53 -0.31 0.79"}], "agreement_between_methods": {"about": "Each is against HSE06. The overlap is 1 − Σ|s − s′|/Σ(|s| + |s′|) over all atoms, and is 1 where their spins are the same. The counts and the mean are over the shells above that have a principal value of 5 MHz or more in HSE06, and the mean is of the changes' sizes, in the principal value whose axis lies nearest to that of HSE06's largest.", "DD-PBE0": {"overlap_of_the_atoms'_spins": 0.98, "shells_with_the_same_sign_of_a": "7 of 7", "same_strongest_shell": true, "mean_change_in_the_largest_principal_value_percent": 3}, "r²SCAN": {"overlap_of_the_atoms'_spins": 0.98, "shells_with_the_same_sign_of_a": "7 of 7", "same_strongest_shell": true, "mean_change_in_the_largest_principal_value_percent": 8}, "PBEsol": {"overlap_of_the_atoms'_spins": 0.91, "shells_with_the_same_sign_of_a": "7 of 7", "same_strongest_shell": true, "mean_change_in_the_largest_principal_value_percent": 12}}, "host_crystal": {"space_group": "P6_3mc", "primitive_cell_Å": ["3.0779 0.0000 0.0000", "-1.5390 2.6655 0.0000", "0.0000 0.0000 10.0772"], "supercell_matrix": [[0, 4, 0], [2, -1, -1], [-5, -2, 0]], "nearest_image_Å": 12.3}, "run_times": ["a rough start in PBEsol or PBEsol+U, an HSE06 relaxation, and the couplings in HSE06 and then in the three other methods, and in PBEsol on a mesh, in VASP (160 atoms): 2,747 s on 16 vCPUs (Intel Xeon)."]}